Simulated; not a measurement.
{"formula": "SrPt3Si2", "space_group": "P6_3/mmc", "property": "band gap", "method": {"name": "HSE06, without phonons or spin–orbit coupling", "program": "dft", "known_error": "In our tests HSE06 closed several narrow gaps, of up to 0.3 eV, and an optical one of 0.75 eV. A zero can also be false where the real crystal has a lower symmetry."}, "caution": "The crystal's structure or ground state is in some doubt; see the notes after the results.", "values": {"band_gap_eV": 0.0, "band_gap_with_spin_orbit_eV": null}, "structure": {"cell": {"a": 4.19, "c": 14.657}, "sites": [["Sr", "2b", 0, 0, 0.25], ["Pt", "2a", 0, 0, 0], ["Pt", "4f", "1/3", "2/3", 0.0929], ["Si", "4f", "1/3", "2/3", 0.5862]], "relaxed_in": "r²SCAN", "starting_structure": "a calculated one from the Alexandria database"}, "ground_state": {"method": "r²SCAN", "program": "dft", "energy_above_hull_meV_per_atom": 77, "band_gap_eV": 0.0, "band_gap_with_spin_orbit_eV": 0.0, "magnetic_order": "none"}, "notes_on_the_results": {"notes": ["HSE06 with spin–orbit coupling wasn't run, since so plain a metal would have no gap with it either.", "The remaining notes are on the crystal's structure and ground state.", "Another structure of this formula, one from Alexandria in space group P6/mmm, lies 10 meV per atom below the crystal."]}, "run_times": {"this_property": ["HSE06 single point with band energies (12 atoms, 98 k-points, bands at 10 k-points): 54 s on 16 vCPUs (Intel Xeon)."]}}